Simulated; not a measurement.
{"formula": "LaAg3P2S8", "space_group": "C2/c", "property": "point defect", "of": {"defect": "Ag vacancy", "site": ["Ag", "8f", 0.1488, 0.1105, 0.7663]}, "method": {"name": "r²SCAN supercell at one k-point, searched from several starting structures in PBEsol, corrected for its size, and set against HSE06's band edges", "program": "VASP 6.6.1, with our DFT code for the band edges and the permittivity, and pydefect 0.10.1 for the correction"}, "notes": ["Charges from +1 to −1 were calculated, in a supercell of 56 atoms whose images lie 9.5 Å apart. There, at one mean-value k-point, away from Γ, VASP relaxed nine defect structures with PBEsol, and then, with r²SCAN, the best at each charge that the defect held. A relaxation stops, often at its first step in the second functional, once it is predicted to gain under 4 meV more in the first or 8 meV in the second, and that gain is counted. One that runs out of steps may have up to 50 meV left. The size correction (after Kumagai and Oba) uses a static permittivity of 7.1 to 12.4 by axis. Of two sites it is on the one that is lowest at a charge of −1, by 0.19 eV in PBEsol. Its other charges were started only there, and on another site its levels may differ.", "The remaining notes are on the crystal's structure and ground state.", "r²SCAN puts Cu's and Ag's filled d levels too high, so such a compound's gap is typically 0.6 to 1.1 eV too narrow, and can close."], "caution": "Some of these results are doubtful; see the notes after them.", "values": {"host_band_gap_eV": 3.04, "stable_charges": [0, -1], "further_charges_may_be_stable": true, "transition_levels": [{"charges": "0/-1", "above_valence_band_eV": null, "below_conduction_band_eV": null}], "formation_energy_with_fermi_level_at_valence_band_top_eV": {"0": null, "-1": 1.08}, "formation_energy_with_fermi_level_in_mid_gap_eV": -0.44, "growth_for_these_energies": {"favours_the_defect": "most", "chemical_potentials_from_elements_at_0_K_eV": {"Ag": -0.44}, "in_equilibrium_with": ["the phases into which the crystal would decompose, in its place", "elemental S", "solid Ag₃PS₄ from the Materials Project", "solid Ag₄P₂S₇ from the Materials Project"]}, "opposite_growth": {"chemical_potentials_from_elements_at_0_K_eV": {"Ag": 0.0}, "in_equilibrium_with": ["the phases into which the crystal would decompose, in its place", "elemental Ag"], "adds_to_formation_energy_eV": 0.44}}, "structure": {"cell": {"a": 16.995, "b": 9.477, "c": 9.63, "beta": 123.26}, "sites": [["Ag", "4e", 0, 0.0688, 0.25], ["Ag", "8f", 0.1488, 0.1105, 0.7663], ["La", "4e", 0, 0.4631, 0.25], ["P", "8f", 0.1003, 0.2504, 0.0679], ["S", "8f", 0.0402, 0.3131, 0.5756], ["S", "8f", 0.1256, 0.0516, 0.0173], ["S", "8f", 0.1391, 0.2494, 0.3094], ["S", "8f", 0.172, 0.3988, 0.0269]], "relaxed_in": "r²SCAN", "starting_structure": "a guess, made by putting other elements into another crystal's structure, and relaxing or resizing it with learned potentials"}, "ground_state": {"method": "r²SCAN", "program": "our DFT code", "energy_above_hull_meV_per_atom": 12, "magnetic_order": "none"}, "notes_on_the_results": {"notes": ["Aligned by the mean electrostatic potential, HSE06's valence-band top lies 0.47 eV below r²SCAN's, and its conduction-band bottom 0.27 eV above r²SCAN's, whose gap is 2.30 eV with the supercell's settings. Unless it is said below, a deep level stays put while those edges move, so its depth changes by that edge's shift.", "The level (0/−1) isn't settled: at a charge of 0, the search for a trapped hole found only one that has at most a quarter of its orbital on any one atom, and whose depth this method can't give. Such a carrier can still be a small polaron that one atom shares with its neighbours. By r²SCAN or r²SCAN+rVV10, with the self-interaction taken out, most that we examined had over two thirds of their orbital on seven atoms. It isn't known whether the defect can turn positive.", "At a charge of −1, its 4 nearest S (at first 2.57 to 2.71 Å away) move about 0.05 Å outwards, and its nearest Ag (at first 2.98 Å away) moves about 0.1 Å inwards.", "These energies put the crystal 12 meV per atom above its competing phases of other formulas, which is within the functional's error, so it is taken as level with them, which narrows the chemical potentials' range or fixes them.", "Much of the conduction-band bottom lies on La, whose 4f levels r²SCAN misplaces, so the defect's levels are less sure than usual.", "These further numbers aren't settled. A state at a charge of 0 isn't counted, since a carrier might trap itself more deeply. If it is counted, then by r²SCAN's own states, at 0 and −1, (0/−1) lies 0.13 eV above the valence-band top. A carrier in a wide orbital is counted from its band edge there, and moves with it from r²SCAN to HSE06. The energy of a hole in a wide orbital depends on the cell. At its one k-point, the perfect crystal's highest filled level lies 0.02 eV below the valence-band top. At a charge of 0 the search for a trapped hole found one that is bound by 0.50 eV, but only 23% of it lies on its leading atom. The distortion that traps the hole costs 0.27 eV, so that its light would peak at 2.26 eV.", "These numbers aren't settled, and are only for information. With the Fermi level at the valence-band top, the formation energy came out at 0.84 eV or less at a charge of 0. A bound isn't a run's energy, but that of the next charge with a weakly bound carrier added.", "With the Fermi level less than 1.96 eV below the conduction-band bottom its energy is below zero, so it would form until it had pushed the Fermi level back.", "HSE06 often makes so wide a gap too narrow, by a few tenths of an eV or, in the widest, by over 2 eV, so levels may lie further from one edge or both than is given, and one just inside the true gap may be missed. The edges' error also passes into the formation energies of charged states, and of those with a shallow or localised carrier."], "on_the_method": {"known_error": "This sort of defect wasn't checked systematically, but donors' levels deeper than 0.1 eV were 0.4 eV from measured ones on average, and anion vacancies' 0.6 eV; formation energies were 0.5 eV off for Schottky and Frenkel pairs, nearly all in halides, and a like calculation of neutral oxygen vacancies was 0.8 eV off."}}, "run_times": {"this_property": ["Our DFT code, r²SCAN single point (28 atoms, 16 k-points): 10 s on 4 vCPUs (AMD EPYC).", "Our DFT code, HSE06 single point with band energies (28 atoms, 16 k-points, bands at 4 k-points): 3.6 min on 32 vCPUs (Intel Xeon).", "Our DFT code, r²SCAN single point with band energies (28 atoms, 3×3×3 k-mesh, bands at 4 k-points): 15 s on 16 vCPUs (Intel Xeon).", "Our DFT code, r²SCAN DFPT Γ-point phonons, permittivity and Born charges with their ground state (28 atoms, 3×3×3 k-mesh, further k-points of its own for the field's response): 4.0 min on 16 vCPUs (Intel Xeon).", "pydefect, finite-size charge corrections, 17 runs: 2 to 3 s each on 4 vCPUs (AMD EPYC), summing to 46 s.", "Its runs, timed or not, include those on the perfect crystal, and any on an element, but not those behind its hull of competing phases."]}}